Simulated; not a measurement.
{"formula": "Y2ZnS4", "space_group": "Pnma", "property": "point defect", "of": {"defect": "Zr on Y's site", "site": ["Y", "4a", 0, 0, 0]}, "method": {"name": "r²SCAN supercell at one k-point, searched from several starting structures in PBEsol, corrected for its size, and set against HSE06's band edges", "program": "VASP 6.6.1, with our DFT code for the band edges and the permittivity, and pydefect 0.10.1 for the correction", "known_error": "Twenty donors' levels were 0.15 eV from measured ones on average, but the seven deeper than 0.1 eV were 0.4 off and the worst 1.4; formation energies were 0.5 eV off for Schottky and Frenkel pairs, nearly all in halides, and a like calculation of neutral oxygen vacancies was 0.8 eV off."}, "notes": ["Where Zr has a partly filled d or f shell, its levels are less sure, since r²SCAN misplaces such a shell.", "The remaining notes are on the crystal's structure and ground state.", "The gap in r²SCAN is typically 20 to 30% too narrow, by our tests."], "caution": "The crystal's structure or ground state is in some doubt; see the notes after the results.", "values": {"host_band_gap_eV": 3.38, "stable_charges": [1, 0, -1], "transition_levels": [{"charges": "+1/0", "above_valence_band_eV": 2.44, "below_conduction_band_eV": 0.94}, {"charges": "0/-1", "above_valence_band_eV": 3.18, "below_conduction_band_eV": 0.2}], "formation_energy_with_fermi_level_at_valence_band_top_eV": {"+1": -1.77, "0": 0.67, "-1": 3.86, "-2": 7.58}, "formation_energy_with_fermi_level_in_mid_gap_eV": -0.08, "growth_for_these_energies": {"favours_the_defect": "most", "chemical_potentials_from_elements_at_0_K_eV": {"Zr": -1.72, "Y": -3.08}, "in_equilibrium_with": ["the phases into which the crystal would decompose, in its place", "solid Y₂S₃ (structure by analogy)", "solid Zr₂S₃ (structure by analogy)"]}, "unpaired_electrons": {"+1": 0, "0": 1, "-1": 2}, "capture_of_a_carrier": {"charge_before": 0, "captures": "hole", "zero_phonon_line_eV": 2.44, "relaxation_energy_eV": 0.4, "mean_phonon_energy_meV": 38, "huang_rhys_factor": 10.6, "classical_barrier_to_nonradiative_capture_eV": 2.59, "emission_peak_if_radiative_eV": 2.04, "emission_width_at_300_K_eV": 0.37}}, "structure": {"cell": {"a": 13.518, "b": 7.892, "c": 6.306}, "sites": [["Y", "4a", 0, 0, 0], ["Y", "4c", 0.2336, 0.25, 0.4947], ["Zn", "4c", 0.4081, 0.25, 0.912], ["S", "4c", 0.0687, 0.25, 0.7414], ["S", "4c", 0.4096, 0.25, 0.2738], ["S", "8d", 0.1679, 0.5158, 0.2463]], "relaxed_in": "r²SCAN", "starting_structure": "a calculated one from the Materials Project"}, "ground_state": {"method": "r²SCAN", "program": "our DFT code", "energy_above_hull_meV_per_atom": 17, "magnetic_order": "none"}, "notes_on_the_results": {"notes": ["Charges from +1 to −3 were calculated, in a supercell of 56 atoms whose images lie 10.1 Å apart. There, at one mean-value k-point, away from Γ, VASP relaxed 19 defect structures with PBEsol, and then, with r²SCAN, the best at each charge that the defect held. A relaxation stops, often at its first step in the second functional, once it is predicted to gain under 4 meV more in the first or 8 meV in the second, and that gain is counted. One that runs out of steps may have up to 50 meV left. The size correction (after Kumagai and Oba) uses a static permittivity of 11.8 to 14.0 by axis. Of two sites it is on the one that is lowest at a charge of +1, by 0.34 eV in PBEsol. Its other charges were started only there, and on another site its levels may differ.", "Aligned by the mean electrostatic potential, HSE06's valence-band top lies 0.39 eV below r²SCAN's, and its conduction-band bottom 0.21 eV above r²SCAN's, whose gap is 2.78 eV with the supercell's settings. Unless it is said below, a deep level stays put while those edges move, so its depth changes by that edge's shift.", "At a charge of +1, it has 6 S at 2.58 to 2.61 Å, where Y had 6 S at 2.72 to 2.75 Å. At a charge of 0, with one unpaired electron and 77% of the atoms' spin on one Zr, it has 6 S at 2.65 Å, where Y had 6 S at 2.72 to 2.75 Å. At a charge of −1, with two unpaired electrons and 68% of the atoms' spin on one Zr, it has 6 S at 2.68 to 2.71 Å, where Y had 6 S at 2.72 to 2.75 Å.", "These energies put the crystal 17 meV per atom above its competing phases of other formulas, which is within the functional's error, so it is taken as level with them, which narrows the chemical potentials' range or fixes them.", "At a charge of 0 the defect can capture a hole from the valence-band top, which frees 2.44 eV. The atoms then move, by 1.4 amu^½ Å in mass-weighted distance, and give 0.40 eV to phonons, so the emission peaks at 2.04 eV. Of that relaxation, 0.18 eV is the correction for the cell's size, mostly for the ions' polarisation beyond it. The motion and its forces are only those within the cell. By the forces that set off that motion, the phonons' mean energy is 38 meV, and so the Huang–Rhys factor is 11. That makes the band 0.29 eV wide at half its height in the cold, and 0.37 eV at 300 K. The two states' parabolas cross 2.6 eV up, which is the classical barrier to capture without light. Any error in HSE06's gap passes into these energies. Stiff modes rule the phonons' mean energy, so the Huang–Rhys factor is a lower bound. In our tests in GaN, this method's emission peaks were 0.15 to 0.9 eV too low.", "With the Fermi level less than 1.77 eV above the valence-band top its energy is below zero, so it would form until it had pushed the Fermi level back.", "At a charge of −2, where it isn't stable, the last carriers may be the band's own, which only so small a cell holds near the defect. The level (0/−1) lies inside r²SCAN's own conduction band, and would leave the gap if it moved with that edge to HSE06's. Each charge's spin was chosen at a k-point that splits degenerate levels, and in PBEsol unless another came close there, so a higher one may be the true one. Only the nearest neighbours are listed, so longer bonds may be left out. HSE06 often makes so wide a gap too narrow, by a few tenths of an eV or, in the widest, by over 2 eV, so levels may lie further from one edge or both than is given, and one just inside the true gap may be missed. The edges' error also passes into the formation energies of charged states, and of those with a shallow or localised carrier.", "The remaining notes are on the crystal's structure and ground state.", "Learned potentials relaxed some other structures of this formula and put them higher, and DFT didn't calculate them, so one may still be lower."]}, "run_times": {"this_property": ["Our DFT code, r²SCAN single point (28 atoms, 18 k-points): 12 s on 4 vCPUs (AMD EPYC 9R45).", "Our DFT code, HSE06 single point (28 atoms, 18 k-points): 1.9 min on 32 vCPUs (AMD EPYC).", "Our DFT code, r²SCAN single point with band energies (28 atoms, 32 k-points, bands at 4 k-points): 35 s on 4 vCPUs (Intel Xeon 6975P-C).", "Our DFT code, r²SCAN DFPT Γ-point phonons, permittivity and Born charges with their ground state (28 atoms, 24 k-points, further k-points of its own for the field's response): 6.5 min on 16 vCPUs (AMD EPYC).", "pydefect, finite-size charge corrections, 23 runs: 2 to 3 s each on 4 vCPUs, summing to 49 s.", "Its runs, timed or not, include those on the perfect crystal, and any on an element, but not those behind its hull of competing phases."]}}